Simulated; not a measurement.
{"formula": "BiCuPdSe3", "space_group": "P2_12_12_1", "property": "point defect", "of": {"defect": "Se vacancy", "site": ["Se", "4a", 0.2284, 0.1331, 0.9124]}, "method": {"name": "r²SCAN supercell at one k-point, searched from several starting structures in PBEsol, corrected for its size, and set against HSE06's band edges", "program": "VASP 6.6.1, with our DFT code for the band edges and the permittivity, and pydefect 0.10.1 for the correction", "known_error": "Seven anion vacancies' levels were 0.6 eV from measured ones on average; formation energies were 0.5 eV off for Schottky and Frenkel pairs, nearly all in halides, and a like calculation of neutral oxygen vacancies was 0.8 eV off."}, "notes": ["The remaining notes are on the crystal's structure and ground state.", "r²SCAN puts Cu's and Ag's filled d levels too high, so such a compound's gap is typically 0.6 to 1.1 eV too narrow, and can close."], "caution": "Some of these results are doubtful; see the notes after them.", "structure": {"cell": {"a": 5.125, "b": 8.054, "c": 13.437}, "sites": [["Bi", "4a", 0.0879, 0.1216, 0.1326], ["Cu", "4a", 0.0301, 0.1147, 0.4393], ["Pd", "4a", 0.0068, 0.6342, 0.7503], ["Se", "4a", 0.2284, 0.1331, 0.9124], ["Se", "4a", 0.2331, 0.6331, 0.9142], ["Se", "4a", 0.2463, 0.3822, 0.7026]], "relaxed_in": "r²SCAN", "starting_structure": "a measured one from the Crystallography Open Database"}, "values": {"host_band_gap_eV": 1.0, "stable_charges": [1, 0], "further_charges_may_be_stable": true, "transition_levels": [{"charges": "+1/0", "above_valence_band_eV": 0.29, "below_conduction_band_eV": 0.71}], "formation_energy_with_fermi_level_at_valence_band_top_eV": {"+2": 1.58, "+1": 1.27, "0": 1.57}, "formation_energy_with_fermi_level_in_mid_gap_eV": 1.57, "growth_for_these_energies": {"favours_the_defect": "most", "chemical_potentials_from_elements_at_0_K_eV": {"Se": -0.5}, "in_equilibrium_with": ["elemental Cu", "solid BiPdSe from the Materials Project"]}, "opposite_growth": {"chemical_potentials_from_elements_at_0_K_eV": {"Se": -0.16}, "in_equilibrium_with": ["solid Bi₂Se₃ from the Materials Project", "solid CuSe from our own calculations", "solid PdSe₂ from the Materials Project"], "adds_to_formation_energy_eV": 0.34}, "unpaired_electrons": {"+1": 1, "0": 0}, "capture_of_a_carrier": {"charge_before": 1, "captures": "electron", "zero_phonon_line_eV": 0.71, "relaxation_energy_eV": 0.46, "mean_phonon_energy_meV": 5, "huang_rhys_factor": 93.8, "classical_barrier_to_nonradiative_capture_eV": 0.03, "emission_peak_if_radiative_eV": null, "emission_width_at_300_K_eV": null}}, "ground_state": {"method": "r²SCAN", "program": "our DFT code", "energy_above_hull_meV_per_atom": 0, "magnetic_order": "none"}, "notes_on_the_results": {"notes": ["Charges from +2 to 0 were calculated, in a supercell of 48 atoms whose images lie 9.5 Å apart. There, at one mean-value k-point, away from Γ, VASP relaxed nine defect structures with PBEsol, and then, with r²SCAN, the best at each charge that the defect held. A relaxation stops, often at its first step in the second functional, once it is predicted to gain under 4 meV more in the first or 8 meV in the second, and that gain is counted. One that runs out of steps may have up to 50 meV left. The size correction (after Kumagai and Oba) uses a static permittivity of 29 to 35 by axis, from our DFT code's perturbation theory with r²SCAN. That functional gives this crystal a direct gap of only 0.53 eV, so the permittivity is a rough one, from a coarse k-mesh that avoids the points of high symmetry. Of three sites it is on the one that is lowest at a charge of +2, by 0.06 and 0.60 eV in PBEsol. Its other charges were started only there, and on another site its levels may differ.", "Aligned by the mean electrostatic potential, HSE06's valence-band top lies 0.43 eV below r²SCAN's, and its conduction-band bottom 0.09 eV above r²SCAN's, whose gap is 0.48 eV with the supercell's settings. These values leave out spin–orbit coupling, which narrows the ground state's gap by 0.09 eV. Unless it is said below, a deep level stays put while those edges move, so its depth changes by that edge's shift.", "At a charge of +1, with one unpaired electron and 47% of the atoms' spin on one Pd, one Bi and one Se, one Cu atom nearby moves 1.0 Å away from the site, and then has 3 Se at 2.29 to 2.32 Å. At a charge of 0, one Bi atom nearby moves 1.0 Å towards the site, and then has 2 Se at 2.68 to 2.92 Å and 2 Pd at 2.93 to 3.27 Å.", "At a charge of +1 the defect can capture an electron from the conduction-band bottom, which frees 0.71 eV. The atoms then move, by 19.0 amu^½ Å in mass-weighted distance, and give 0.46 eV to phonons, so the emission peaks at 0.25 eV. Of that relaxation, 0.02 eV is the correction for the cell's size, mostly for the ions' polarisation beyond it. The motion and its forces are only those within the cell. By the forces that set off that motion, the phonons' mean energy is 5 meV, and so the Huang–Rhys factor is 94. That makes the band 0.11 eV wide at half its height in the cold, and 0.36 eV at 300 K. The two states' parabolas cross 0.03 eV up, which is the classical barrier to capture without light. Any error in HSE06's gap passes into these energies. Stiff modes rule the phonons' mean energy, so the Huang–Rhys factor is a lower bound. By these energies so much of what the capture frees goes to phonons that it would hardly give light, so its peak and width are only for information. In our tests in GaN, this method's emission peaks were 0.15 to 0.9 eV too low.", "No run was made at a negative charge, since the search stops where PBEsol shows no level of the defect's own for more electrons, so such a state isn't ruled out.", "At a charge of +2, where it isn't stable, the last carriers may be the band's own, which only so small a cell holds near the defect. The level (+1/0) lies inside r²SCAN's own valence band, and would leave the gap if it moved with that edge to HSE06's. Only the nearest neighbours are listed, so longer bonds may be left out.", "The remaining notes are on the crystal's structure and ground state.", "The ground state's band edges weren't searched for again with spin–orbit coupling, so its gap with that may be too wide."]}, "run_times": {"this_property": ["Our DFT code, HSE06 single point with band energies (24 atoms, 30 k-points, bands at 9 k-points): 12 min on 32 vCPUs (AMD EPYC).", "Our DFT code, r²SCAN single point with band energies (24 atoms, 54 k-points, bands at 4 k-points): 23 s on 16 vCPUs (AMD EPYC).", "Our DFT code, r²SCAN DFPT permittivity and Born charges with their ground state (24 atoms, 30 k-points): 36 min on 16 vCPUs (AMD EPYC).", "Our DFT code, r²SCAN DFPT Γ-point phonons with their ground state (24 atoms, 30 k-points): 6.2 h on 16 vCPUs (AMD EPYC).", "pydefect, finite-size charge corrections, 9 runs: 2 to 4 s each on 4 vCPUs, summing to 23 s.", "Its runs, timed or not, include those on the perfect crystal, and any on an element, but not those behind its hull of competing phases."]}}